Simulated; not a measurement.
{"series": "Wet etching of Ge(SiH₃)(OH)₂–SiH₃, with 4 further water molecules", "what_changes": "the etchant", "about": "These values are gathered from the members' own records, and the series may have further members that aren't given here. A pair of members is compared in the methods that have both. The methods disagree on it if two put it in opposite orders, each by more than any stated margin, and it's otherwise too close to tell if one is within that margin. Signs are counted likewise. A percentage is null where the mean size is within the margin. Agreement between methods doesn't show that they're right.", "quantities": [{"quantity": "the free-energy barrier at 25 °C, in kJ/mol, as the largest rise from the separate reactants, their complex or an intermediate", "methods_and_checks": ["Each cluster is a free molecule, whose name gives the bond that breaks after a dash, or as atoms 1 and 2 of its SMILES, and one step's rate isn't a film's etch rate. The functionals' values are def2-TZVPD single points by PySCF 2.15.1, in SMD water unless another continuum is named, on B3LYP-D4's structures, which a learned potential proposed, and with B3LYP-D4's vibrations. Any CCSD(T) is Psi4 1.11's DLPNO, with MP2's correction to the basis limit and ωB97M-V's solvation. The separate reactants are the cluster alone, and the etchant with its waters, each at 1 mol/L but for water, which is pure. Every method's barrier is along the path whose top is the lowest found by ωB97M-V, though it may start from a minimum beside that path, and every method's highest free energy is on that same path, which needn't be the lowest by the other methods. These calculations missed their check against measurements. ωB97M-V's barriers are 13 kJ/mol (17%) off on average for molecules in water, and order 49 of 53 clearly different pairs rightly, but its differences are about as far off as the measured ones are large. Against films' etch rates it's 27 kJ/mol (30%) off for Si, Ge and their compounds, and 44 (54%) too low for metals' oxides. It orders only 24 of 35 clear pairs of films rightly, and wrongly makes nitride faster than silica in dilute HF, and Ge slower than Si in H₂O₂.", {"for": ["OH⁻"], "about": "Water's own path also runs in such a bath, so a barrier above water's doesn't mean that this etchant slows the step."}, {"for": ["H₂O₂, as an oxidant", "HO₂⁻, as an oxidant"], "about": "In our oxidations by peroxides, ωB97M-V is on average 14 kJ/mol (about 12% of the barrier) above CCSD(T) at 100 highest saddles whose O–O is over 1.7 Å, by up to 49, but on average level with it at 292 shorter ones. So a barrier with a long O–O is probably too high, and its choice between two mechanisms with unlike O–O lengths is unreliable."}, {"for": ["H₂O₂, as an oxidant", "HO₂⁻, as an oxidant"], "about": "The products' complex is the lowest oxidised form that was found, which may lie further steps beyond the last saddle."}], "members": [{"member": "water", "note": "Associative.", "ωB97M-V": 157.3, "PBE0-D3(BJ)": 144.8, "r²SCAN-D4": 140.2, "LC-ωPBE-D3(BJ)": 163.7, "ωB97M-V in C-PCM": 162.9}, {"member": "OH⁻", "note": "Associative.", "ωB97M-V": 76.9, "PBE0-D3(BJ)": 76.9, "r²SCAN-D4": 78.8, "LC-ωPBE-D3(BJ)": 95.4, "ωB97M-V in C-PCM": 64.4}, {"member": "HF", "note": "Direct.", "ωB97M-V": 147.1, "PBE0-D3(BJ)": 144.9, "r²SCAN-D4": 139.5, "LC-ωPBE-D3(BJ)": 162.8, "ωB97M-V in C-PCM": 155.0}, {"member": "F⁻", "note": "Associative.", "ωB97M-V": 150.1, "PBE0-D3(BJ)": 143.7, "r²SCAN-D4": 131.1, "LC-ωPBE-D3(BJ)": 163.4, "ωB97M-V in C-PCM": 132.6}, {"member": "HF₂⁻", "note": "Direct.", "ωB97M-V": 141.5, "PBE0-D3(BJ)": 136.3, "r²SCAN-D4": 130.2, "LC-ωPBE-D3(BJ)": 157.7, "ωB97M-V in C-PCM": 136.7}, {"member": "H₂O₂, as an oxidant", "note": "Oxidation in several steps.", "ωB97M-V": 92.8, "PBE0-D3(BJ)": 80.3, "r²SCAN-D4": 61.6, "LC-ωPBE-D3(BJ)": 123.0, "ωB97M-V in C-PCM": 94.9}, {"member": "HO₂⁻, as an oxidant", "note": "Oxidation in several steps.", "ωB97M-V": 36.3, "PBE0-D3(BJ)": 37.4, "r²SCAN-D4": 33.0, "LC-ωPBE-D3(BJ)": 68.2, "ωB97M-V in C-PCM": 25.1}], "agreement": {"margin": 4.0, "all methods": {"on_each_member's_sign": {"agree": 7, "disagree": 0}, "on_each_pair's_order": {"agree": 16, "disagree": 2, "too_close_to_tell": 3}}, "PBE0-D3(BJ) against ωB97M-V": {"on_each_member's_sign": {"agree": 7, "disagree": 0}, "on_each_pair's_order": {"agree": 17, "disagree": 0, "too_close_to_tell": 4}, "mean_difference": -5.39, "mean_absolute_difference_as_percent_of_the_mean_size": 5.0, "mean_absolute_difference_in_changes_between_members_as_percent_of_their_mean_size": 12.4}, "r²SCAN-D4 against ωB97M-V": {"on_each_member's_sign": {"agree": 7, "disagree": 0}, "on_each_pair's_order": {"agree": 17, "disagree": 1, "too_close_to_tell": 3}, "mean_difference": -12.5, "mean_absolute_difference_as_percent_of_the_mean_size": 11.4, "mean_absolute_difference_in_changes_between_members_as_percent_of_their_mean_size": 24.9}, "LC-ωPBE-D3(BJ) against ωB97M-V": {"on_each_member's_sign": {"agree": 7, "disagree": 0}, "on_each_pair's_order": {"agree": 18, "disagree": 0, "too_close_to_tell": 3}, "mean_difference": 18.9, "mean_absolute_difference_as_percent_of_the_mean_size": 16.5, "mean_absolute_difference_in_changes_between_members_as_percent_of_their_mean_size": 20.1}, "ωB97M-V in C-PCM against ωB97M-V": {"on_each_member's_sign": {"agree": 7, "disagree": 0}, "on_each_pair's_order": {"agree": 19, "disagree": 1, "too_close_to_tell": 1}, "mean_difference": -4.34, "mean_absolute_difference_as_percent_of_the_mean_size": 7.7, "mean_absolute_difference_in_changes_between_members_as_percent_of_their_mean_size": 22.3}}}, {"quantity": "the path's highest free energy above the separate reactants at 25 °C, in kJ/mol", "methods_and_checks": ["Each cluster is a free molecule, whose name gives the bond that breaks after a dash, or as atoms 1 and 2 of its SMILES, and one step's rate isn't a film's etch rate. The functionals' values are def2-TZVPD single points by PySCF 2.15.1, in SMD water unless another continuum is named, on B3LYP-D4's structures, which a learned potential proposed, and with B3LYP-D4's vibrations. Any CCSD(T) is Psi4 1.11's DLPNO, with MP2's correction to the basis limit and ωB97M-V's solvation. The separate reactants are the cluster alone, and the etchant with its waters, each at 1 mol/L but for water, which is pure. Every method's barrier is along the path whose top is the lowest found by ωB97M-V, though it may start from a minimum beside that path, and every method's highest free energy is on that same path, which needn't be the lowest by the other methods. These calculations missed their check against measurements. ωB97M-V's barriers are 13 kJ/mol (17%) off on average for molecules in water, and order 49 of 53 clearly different pairs rightly, but its differences are about as far off as the measured ones are large. Against films' etch rates it's 27 kJ/mol (30%) off for Si, Ge and their compounds, and 44 (54%) too low for metals' oxides. It orders only 24 of 35 clear pairs of films rightly, and wrongly makes nitride faster than silica in dilute HF, and Ge slower than Si in H₂O₂.", {"for": ["OH⁻"], "about": "Water's own path also runs in such a bath, so a barrier above water's doesn't mean that this etchant slows the step."}, {"for": ["H₂O₂, as an oxidant", "HO₂⁻, as an oxidant"], "about": "In our oxidations by peroxides, ωB97M-V is on average 14 kJ/mol (about 12% of the barrier) above CCSD(T) at 100 highest saddles whose O–O is over 1.7 Å, by up to 49, but on average level with it at 292 shorter ones. So a barrier with a long O–O is probably too high, and its choice between two mechanisms with unlike O–O lengths is unreliable."}, {"for": ["H₂O₂, as an oxidant", "HO₂⁻, as an oxidant"], "about": "The products' complex is the lowest oxidised form that was found, which may lie further steps beyond the last saddle."}], "members": [{"member": "water", "ωB97M-V": 157.3, "PBE0-D3(BJ)": 144.8, "r²SCAN-D4": 140.2, "LC-ωPBE-D3(BJ)": 163.7, "ωB97M-V in C-PCM": 162.9}, {"member": "OH⁻", "ωB97M-V": 76.9, "PBE0-D3(BJ)": 76.9, "r²SCAN-D4": 78.1, "LC-ωPBE-D3(BJ)": 95.4, "ωB97M-V in C-PCM": 64.4}, {"member": "HF", "ωB97M-V": 147.1, "PBE0-D3(BJ)": 144.9, "r²SCAN-D4": 139.5, "LC-ωPBE-D3(BJ)": 162.8, "ωB97M-V in C-PCM": 155.0}, {"member": "F⁻", "ωB97M-V": 150.1, "PBE0-D3(BJ)": 143.7, "r²SCAN-D4": 131.1, "LC-ωPBE-D3(BJ)": 163.4, "ωB97M-V in C-PCM": 132.6}, {"member": "HF₂⁻", "ωB97M-V": 141.5, "PBE0-D3(BJ)": 136.3, "r²SCAN-D4": 130.2, "LC-ωPBE-D3(BJ)": 157.7, "ωB97M-V in C-PCM": 136.7}, {"member": "H₂O₂, as an oxidant", "ωB97M-V": 92.8, "PBE0-D3(BJ)": 80.3, "r²SCAN-D4": 61.6, "LC-ωPBE-D3(BJ)": 123.0, "ωB97M-V in C-PCM": 94.9}, {"member": "HO₂⁻, as an oxidant", "ωB97M-V": 36.3, "PBE0-D3(BJ)": 37.4, "r²SCAN-D4": 33.0, "LC-ωPBE-D3(BJ)": 68.2, "ωB97M-V in C-PCM": 25.1}], "agreement": {"margin": 4.0, "all methods": {"on_each_member's_sign": {"agree": 7, "disagree": 0}, "on_each_pair's_order": {"agree": 16, "disagree": 2, "too_close_to_tell": 3}}, "PBE0-D3(BJ) against ωB97M-V": {"on_each_member's_sign": {"agree": 7, "disagree": 0}, "on_each_pair's_order": {"agree": 17, "disagree": 0, "too_close_to_tell": 4}, "mean_difference": -5.39, "mean_absolute_difference_as_percent_of_the_mean_size": 5.0, "mean_absolute_difference_in_changes_between_members_as_percent_of_their_mean_size": 12.4}, "r²SCAN-D4 against ωB97M-V": {"on_each_member's_sign": {"agree": 7, "disagree": 0}, "on_each_pair's_order": {"agree": 17, "disagree": 1, "too_close_to_tell": 3}, "mean_difference": -12.6, "mean_absolute_difference_as_percent_of_the_mean_size": 11.3, "mean_absolute_difference_in_changes_between_members_as_percent_of_their_mean_size": 24.5}, "LC-ωPBE-D3(BJ) against ωB97M-V": {"on_each_member's_sign": {"agree": 7, "disagree": 0}, "on_each_pair's_order": {"agree": 18, "disagree": 0, "too_close_to_tell": 3}, "mean_difference": 18.9, "mean_absolute_difference_as_percent_of_the_mean_size": 16.5, "mean_absolute_difference_in_changes_between_members_as_percent_of_their_mean_size": 20.1}, "ωB97M-V in C-PCM against ωB97M-V": {"on_each_member's_sign": {"agree": 7, "disagree": 0}, "on_each_pair's_order": {"agree": 19, "disagree": 1, "too_close_to_tell": 1}, "mean_difference": -4.34, "mean_absolute_difference_as_percent_of_the_mean_size": 7.7, "mean_absolute_difference_in_changes_between_members_as_percent_of_their_mean_size": 22.3}}}, {"quantity": "the free energy of the whole reaction with the neutral reagent, between separate molecules with no explicit water at 25 °C, in kJ/mol", "methods_and_checks": ["Each cluster is a free molecule, whose name gives the bond that breaks after a dash, or as atoms 1 and 2 of its SMILES, and one step's rate isn't a film's etch rate. The functionals' values are def2-TZVPD single points by PySCF 2.15.1, in SMD water unless another continuum is named, on B3LYP-D4's structures, which a learned potential proposed, and with B3LYP-D4's vibrations. Any CCSD(T) is Psi4 1.11's DLPNO, with MP2's correction to the basis limit and ωB97M-V's solvation. The separate reactants are the cluster alone, and the etchant with its waters, each at 1 mol/L but for water, which is pure.", "Against eight measured equilibria, ωB97M-V's net reactions are 28 kJ/mol (109%) too favourable for the four in which HF replaces a borate's OH, and 6 (47%) off on average for the rest.", {"for": ["HF"], "about": "Against the NBS tables (Wagman et al., J. Phys. Chem. Ref. Data 11, Suppl. 2, 1982), ωB97M-V in SMD hydrates a lone HF 14 kJ/mol (43%) too weakly, and a water 4 kJ/mol (16%) too strongly, which by itself makes the side with HF too high."}], "members": [{"member": "water", "ωB97M-V": -41.9, "PBE0-D3(BJ)": -27.2, "r²SCAN-D4": -40.2, "LC-ωPBE-D3(BJ)": -33.3, "CCSD(T)": -37.3, "ωB97M-V in C-PCM": -43.0}, {"member": "HF", "ωB97M-V": -73.9, "PBE0-D3(BJ)": -56.6, "r²SCAN-D4": -72.8, "LC-ωPBE-D3(BJ)": -64.5, "CCSD(T)": -65.0, "ωB97M-V in C-PCM": -73.4}, {"member": "H₂O₂, as an oxidant", "ωB97M-V": -456.6, "PBE0-D3(BJ)": -434.8, "r²SCAN-D4": -448.8, "LC-ωPBE-D3(BJ)": -449.6, "CCSD(T)": -465.3, "ωB97M-V in C-PCM": -457.1}], "agreement": {"margin": 4.0, "all methods": {"on_each_member's_sign": {"agree": 3, "disagree": 0}, "on_each_pair's_order": {"agree": 3, "disagree": 0}}, "PBE0-D3(BJ) against ωB97M-V": {"on_each_member's_sign": {"agree": 3, "disagree": 0}, "on_each_pair's_order": {"agree": 3, "disagree": 0}, "mean_difference": 17.9, "mean_absolute_difference_as_percent_of_the_mean_size": 9.4, "mean_absolute_difference_in_changes_between_members_as_percent_of_their_mean_size": 1.7}, "r²SCAN-D4 against ωB97M-V": {"on_each_member's_sign": {"agree": 3, "disagree": 0}, "on_each_pair's_order": {"agree": 3, "disagree": 0}, "mean_difference": 3.53, "mean_absolute_difference_as_percent_of_the_mean_size": 1.9, "mean_absolute_difference_in_changes_between_members_as_percent_of_their_mean_size": 1.6}, "LC-ωPBE-D3(BJ) against ωB97M-V": {"on_each_member's_sign": {"agree": 3, "disagree": 0}, "on_each_pair's_order": {"agree": 3, "disagree": 0}, "mean_difference": 8.33, "mean_absolute_difference_as_percent_of_the_mean_size": 4.4, "mean_absolute_difference_in_changes_between_members_as_percent_of_their_mean_size": 0.6}, "CCSD(T) against ωB97M-V": {"on_each_member's_sign": {"agree": 3, "disagree": 0}, "on_each_pair's_order": {"agree": 3, "disagree": 0}, "mean_difference": 1.6, "mean_absolute_difference_as_percent_of_the_mean_size": 3.9, "mean_absolute_difference_in_changes_between_members_as_percent_of_their_mean_size": 4.2}, "ωB97M-V in C-PCM against ωB97M-V": {"on_each_member's_sign": {"agree": 3, "disagree": 0}, "on_each_pair's_order": {"agree": 3, "disagree": 0}, "mean_difference": -0.367, "mean_absolute_difference_as_percent_of_the_mean_size": 0.4, "mean_absolute_difference_in_changes_between_members_as_percent_of_their_mean_size": 0.4}}}]}